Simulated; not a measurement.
{"material": "amorphous Si₇₀H₁₁N₁₁C₈ at 2.339 g/cm³", "family": "covalent amorphous films", "design": {"base": "Si", "second": "N", "second_percent": 11, "third": "C", "third_percent": 8, "fourth": "H", "fourth_percent": 11, "packing": 97}, "nominal_atomic_percent": {"C": 8.0, "H": 11.0, "N": 11.0, "Si": 70.0}, "method": "One cell of this glass, which learned potentials quenched from the melt and DFT then relaxed. One cell's values scatter about the glass's. Springs hindered gas molecules from forming while it was hot, and where there is Si they also hinder any O from bonding to C or H. The density is an input. So fast a quench leaves far more dangling bonds than a real film has, and the composition may really crystallise or unmix. VASP then calculated the cells in r²SCAN+rVV10 at one k-point, without spin. A cell counts as relaxed if no force is over 0.15 eV/Å. A learned potential proposes how the ions follow a strain or a field, and directions in which it slides are pinned. That can leave one cell's modulus a fifth too high. The moduli are Voigt's averages, an upper bound. Neighbours are counted within 0.4 Å of the sum of their covalent radii but not across four-membered rings, and their means are over the atoms other than hydrogen. The mean bond length averages each kind of bond's median, and leaves out bonds to hydrogen. The formation energy is from the elements' crystals and molecules, whose runs had their own cutoff and k-meshes, with no correction. The electrons' responses are plain r²SCAN's. The spectrum is of independent electrons on a finer mesh, with the empty bands raised by HSE06's shift. The index is at 633 nm, from ε∞ in a finite field, with that spectrum's dispersion. A defect's absorption can pull a cell's index below √ε∞.", "check_against_measurements": {"summary": "Against measurements on deposited films, at their measured densities, this method's mean error, and its root-mean-square error in a change, were: Young's modulus 15% high and 31% (9 cases, and 4 with no value); index 31% high and 76% (10 cases, and 7 with no value); dielectric constant κ 4% low and 23% (13 cases, and 1 with no value). Over amorphous materials of all sorts, they were 1% high and 2% for 50 bond lengths, and 1% high and 13% for 53 coordination numbers. The index did no better than predicting no change. No formation energy or thermal conductivity was compared.", "properties": {"Young's modulus": {"bar": "missed, with an error in a change of 31%, against a bar of 22% and 143% for predicting no change", "least_change_taken_as_resolved": "37%"}, "dielectric constant κ": {"bar": "missed, with an error in a change of 23%, against a bar of 15% and 40% for predicting no change", "least_change_taken_as_resolved": "27%"}, "mean bond length": {"bar": "missed, with an error in a change of 2.7% among films, against a bar of 2% and 22% for predicting no change", "least_change_taken_as_resolved": "4%"}, "mean coordination number": {"bar": "missed, with an error in a change of 13% (15% among films), against a bar of 10% and 69% for predicting no change", "least_change_taken_as_resolved": "17%"}}, "failed": {"refractive index": "an error in a change of 76%, against a bar of 3.5% and 18% for predicting no change"}}, "atoms_in_the_cell": {"C": 8, "H": 12, "N": 12, "Si": 75}, "density_g_per_cm3": 2.339, "youngs_modulus_gpa": 120.991, "mean_coordination": 3.832, "mean_bond_length_angstrom": 2.183, "formation_energy_ev_per_atom": 0.018, "pressure_gpa": -1.121, "bulk_modulus_gpa": 76.583, "shear_modulus_gpa": 48.917, "failures": [], "structure_from_the_learned_potential": {"cubic_cell_side_angstrom": 11.915, "positions_angstrom": {"C": [[10.228, 11.042, 0.685], [10.525, 10.962, 11.093], [8.034, 1.888, 3.291], [5.837, 10.7, 10.932], [7.418, 0.683, 11.601], [8.202, 10.112, 4.603], [7.913, 0.633, 2.371], [6.896, 11.527, 10.74]], "H": [[2.222, 7.963, 10.769], [8.83, 1.571, 9.311], [1.908, 11.674, 10.533], [11.216, 10.157, 10.833], [7.59, 1.578, 10.996], [4.309, 2.006, 11.257], [8.636, 2.625, 2.734], [6.833, 5.14, 1.658], [10.95, 11.894, 10.709], [9.613, 10.796, 10.517], [7.129, 7.205, 1.462], [7.471, 11.381, 9.818]], "N": [[5.153, 1.721, 3.888], [3.155, 0.318, 3.781], [7.112, 8.325, 11.036], [7.802, 9.715, 1.677], [4.485, 8.336, 9.977], [5.197, 8.915, 1.23], [3.095, 10.169, 11.766], [5.913, 10.94, 3.845], [5.028, 11.894, 1.488], [6.504, 9.331, 8.317], [6.103, 2.717, 1.523], [10.17, 1.955, 0.485]], "Si": [[11.276, 1.771, 4.533], [5.399, 9.678, 6.948], [6.329, 4.73, 4.655], [1.691, 9.786, 0.878], [3.229, 5.719, 1.673], [7.785, 0.679, 6.628], [7.483, 10.803, 3.008], [6.7, 10.902, 5.436], [2.457, 6.012, 8.686], [2.994, 9.144, 10.332], [0.806, 7.839, 3.295], [10.709, 8.949, 3.446], [8.506, 4.224, 5.384], [7.687, 8.321, 5.075], [9.752, 11.122, 7.472], [10.004, 3.636, 11.86], [6.303, 4.2, 0.626], [5.994, 9.158, 9.964], [7.934, 4.173, 10.882], [3.171, 4.389, 7.109], [2.555, 3.861, 3.152], [4.718, 10.48, 0.482], [11.839, 4.874, 5.895], [8.901, 1.953, 4.947], [10.242, 5.137, 4.121], [11.081, 7.032, 6.486], [11.275, 3.592, 7.811], [9.48, 9.024, 8.586], [1.715, 9.656, 8.263], [0.024, 1.732, 0.841], [11.653, 4.142, 10.115], [8.702, 7.84, 10.485], [0.934, 6.258, 1.606], [11.909, 11.398, 1.519], [3.294, 10.837, 6.894], [9.056, 0.609, 0.824], [0.366, 3.039, 2.745], [4.33, 5.035, 11.621], [5.496, 4.142, 6.833], [9.691, 7.297, 4.665], [0.373, 7.779, 11.893], [6.355, 2.783, 3.272], [6.071, 6.109, 8.068], [7.581, 8.173, 7.497], [6.841, 8.517, 0.858], [1.214, 7.09, 5.391], [2.584, 9.209, 3.004], [4.785, 0.145, 3.222], [6.417, 1.044, 1.174], [0.347, 1.75, 6.657], [9.966, 10.392, 5.198], [9.542, 9.462, 1.449], [2.648, 2.223, 6.537], [1.654, 0.788, 9.503], [2.593, 7.714, 7.093], [10.963, 4.828, 1.873], [11.803, 11.475, 3.952], [3.477, 1.986, 4.306], [7.871, 2.693, 9.061], [2.248, 10.971, 4.567], [4.443, 6.583, 9.788], [4.394, 7.854, 2.413], [10.026, 7.427, 0.444], [5.784, 7.08, 4.269], [1.33, 2.624, 10.917], [0.444, 6.402, 9.923], [6.041, 1.964, 7.802], [8.205, 5.86, 9.228], [2.134, 4.987, 5.139], [3.706, 0.942, 8.124], [11.604, 8.083, 8.441], [4.817, 7.51, 6.366], [9.026, 4.242, 7.677], [3.579, 3.093, 10.516], [0.153, 11.702, 7.929]]}}, "structure_relaxed_by_dft": {"cubic_cell_side_angstrom": 11.915, "positions_angstrom": {"C": [[10.229, 11.04, 0.672], [10.509, 10.967, 11.069], [8.055, 1.886, 3.29], [5.832, 10.73, 10.914], [7.42, 0.688, 11.591], [8.226, 10.108, 4.585], [7.908, 0.639, 2.365], [6.883, 11.569, 10.695]], "H": [[2.31, 7.875, 10.876], [8.826, 1.501, 9.323], [1.63, 11.558, 10.663], [11.2, 10.157, 10.806], [7.594, 1.618, 11.035], [4.221, 1.925, 11.484], [8.668, 2.628, 2.737], [6.819, 5.162, 1.626], [10.943, 11.904, 10.696], [9.583, 10.804, 10.506], [7.14, 7.18, 1.434], [7.426, 11.461, 9.745]], "N": [[5.177, 1.718, 3.896], [3.178, 0.328, 3.866], [7.112, 8.343, 11.021], [7.794, 9.713, 1.659], [4.497, 8.345, 9.967], [5.197, 8.902, 1.218], [3.103, 10.155, 11.754], [5.929, 10.944, 3.855], [5.015, 11.889, 1.507], [6.489, 9.374, 8.295], [6.118, 2.717, 1.524], [10.186, 1.959, 0.494]], "Si": [[11.338, 1.866, 4.559], [5.375, 9.729, 6.93], [6.336, 4.723, 4.656], [1.699, 9.832, 0.891], [3.234, 5.664, 1.624], [7.831, 0.671, 6.61], [7.489, 10.801, 2.999], [6.731, 10.908, 5.431], [2.461, 6.092, 8.632], [2.985, 9.095, 10.36], [0.785, 7.858, 3.208], [10.644, 8.845, 3.43], [8.511, 4.189, 5.39], [7.697, 8.31, 5.022], [9.765, 11.071, 7.395], [10.032, 3.652, 11.878], [6.302, 4.193, 0.613], [5.998, 9.187, 9.95], [7.959, 4.158, 10.901], [3.178, 4.436, 7.089], [2.598, 3.867, 3.204], [4.72, 10.48, 0.483], [11.829, 4.825, 5.91], [8.95, 1.932, 4.937], [10.239, 5.068, 4.115], [11.095, 6.98, 6.427], [11.248, 3.522, 7.836], [9.435, 9.02, 8.543], [1.6, 9.63, 8.346], [0.048, 1.728, 0.863], [11.65, 4.154, 10.103], [8.706, 7.88, 10.456], [0.951, 6.256, 1.552], [11.914, 11.405, 1.536], [3.219, 10.851, 6.975], [9.062, 0.608, 0.816], [0.409, 3.083, 2.74], [4.333, 4.984, 11.532], [5.51, 4.176, 6.84], [9.659, 7.198, 4.657], [0.419, 7.811, 11.859], [6.372, 2.781, 3.279], [6.106, 6.15, 8.039], [7.547, 8.218, 7.433], [6.843, 8.504, 0.847], [1.212, 7.164, 5.318], [2.574, 9.245, 2.997], [4.787, 0.139, 3.243], [6.409, 1.035, 1.173], [0.394, 1.727, 6.679], [10.041, 10.411, 5.078], [9.539, 9.462, 1.43], [2.691, 2.225, 6.655], [1.51, 0.675, 9.606], [2.595, 7.814, 7.01], [10.985, 4.852, 1.85], [11.798, 11.578, 3.962], [3.522, 1.99, 4.387], [7.915, 2.668, 9.083], [2.229, 10.979, 4.593], [4.461, 6.593, 9.737], [4.376, 7.85, 2.399], [10.042, 7.428, 0.403], [5.802, 7.077, 4.236], [1.285, 2.6, 10.903], [0.471, 6.422, 9.907], [6.094, 1.971, 7.805], [8.253, 5.857, 9.255], [2.118, 5.062, 5.143], [3.689, 1.175, 8.468], [11.544, 8.011, 8.393], [4.828, 7.542, 6.339], [9.019, 4.221, 7.674], [3.598, 2.903, 10.522], [0.13, 11.655, 7.926]]}}, "run_times": ["melt and quenches on learned NEPs in LAMMPS, and an anneal on PET-MAD-S 1.6, 6 runs (107 to 110 atoms): 4,404 to 5,458 s each on 4 vCPUs (AMD EPYC).", "r²SCAN+rVV10 relaxation in VASP, 6 runs (107 to 110 atoms): 419 to 822 s each on 16 vCPUs (AMD EPYC, Intel Xeon).", "r²SCAN response to a field in VASP, 3 runs (109 to 110 atoms): 909 to 2,118 s each on 16 vCPUs (AMD EPYC, Intel Xeon).", "r²SCAN+rVV10 force constants in VASP, 3 runs (109 to 110 atoms): 597 to 681 s each on 16 vCPUs (AMD EPYC, Intel Xeon).", "r²SCAN+rVV10 elastic constants in VASP, 6 runs (107 to 110 atoms): 862 to 3,352 s each on 16 vCPUs (AMD EPYC, Intel Xeon).", "HSE06 levels in VASP, 4 runs (107 to 110 atoms): 115 to 253 s each on 16 vCPUs (AMD EPYC, Intel Xeon).", "r²SCAN optical spectrum in VASP, 4 runs (107 to 110 atoms): 519 to 946 s each on 16 vCPUs (AMD EPYC, Intel Xeon).", "r²SCAN response to a field in VASP, with no result: 77 s on 16 vCPUs (Intel Xeon)."]}